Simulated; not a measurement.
{"formula": "P4O10", "space_group": "R3c", "property": "refractive index and optical absorption", "method": {"name": "r²SCAN+rVV10 by independent particles, moved to HSE06's gap, without excitons, local fields, phonons or spin–orbit coupling", "program": "dft", "known_error": "In our tests on three crystals of molecules or rare-gas atoms the refractive index was 6 to 9% too high, partly because their relaxed cells are denser than the measured ones."}, "notes": ["The onsets rest on HSE06's gap, which is too narrow in such crystals, and leave out excitons, which lower a real edge and so take back much of that error, or reverse it. In our two tests, that gap lay 0.3 and 0.4 eV above the measured edge of absorption.", "The remaining notes are on the crystal's structure and ground state.", "A real form can lie above another if it is made at high pressure or temperature. DFT can also misrank two forms, as r²SCAN puts rutile above anatase, and hcp Co above bcc.", "In a crystal of molecules, the gap in r²SCAN+rVV10 was typically 35 to 45% narrower than by G₀W₀ in our tests."], "structure": {"cell": {"a": 9.924, "c": 13.397}, "sites": [["P", "6a", 0, 0, 0], ["P", "18b", 0.0054, 0.1658, 0.1714], ["O", "6a", 0, 0, 0.3927], ["O", "18b", 0.0071, 0.1485, 0.0525], ["O", "18b", 0.0098, 0.3047, 0.2073], ["O", "18b", 0.1475, 0.005, 0.7043]], "relaxed_in": "r²SCAN+rVV10", "starting_structure": "a measured one from the Crystallography Open Database"}, "values": {"refractive_index_at_long_wavelengths": 1.56, "electronic_permittivity": 2.42, "refractive_index_at_589_nm": 1.57, "birefringence_at_long_wavelengths": 0.0, "birefringence_at_589_nm": 0.0, "abbe_number": 78, "onset_of_direct_absorption_at_1_per_μm_eV": 8.08, "onset_above_band_gap_eV": 0.37, "onset_of_direct_absorption_at_10_per_μm_eV": 8.8, "direct_absorption_at_589_nm_per_μm": 0, "efficiency_of_an_ideal_solar_cell_0.5_μm_thick_by_direct_absorption_percent": 0.0}, "measured": ["Measured: refractive index 1.47 (hexagonal).", "Measured: size of the birefringence 0.002 (hexagonal)."], "ground_state": {"method": "r²SCAN+rVV10", "program": "dft", "energy_above_hull_meV_per_atom": 61, "magnetic_order": "none"}, "notes_on_the_results": {"notes": ["Every transition is moved up by 1.25 eV, which makes the least direct gap 7.74 eV, as in HSE06. The band gap in HSE06 is 7.71 eV, and without phonons nothing is absorbed between the two.", "The transition across r²SCAN+rVV10's least direct gap, at Γ, is forbidden or nearly so: its Kane energy 2|p|²/m is under 0.01 eV. The first transition at that point whose mean Kane energy is 1 eV or more lies 0.33 eV higher.", "Direct absorption that is under 1 per μm, but can still matter in a thick piece, begins at the least direct gap of 7.74 eV.", "Some polarisation reaches 1 per μm at 8.07 eV, and at 8.16 eV all of them do, a spread of 0.09 eV. By axis, it is first reached at 8.07 eV across c and 8.16 eV along c.", "Up to 15 eV, the mean ε₂, smoothed by 0.1 eV, has peaks of 0.75 at 9.2 eV, 5.8 at 10.5 eV, 3.6 at 12.8 eV and 2.9 at 14.4 eV.", "The remaining notes are on the crystal's structure and ground state.", "Its volume ends 7% smaller than in the measured structure from which it began. The calculation leaves out thermal and zero-point expansion.", "The crystal lies 61 meV per atom above another structure of this formula, a measured one (COD 2003536) in space group Pnma, whose strongest bonds, judged by their lengths, form layers."]}, "run_times": {"this_property": ["HSE06 single point with band energies (28 atoms, 3×3×3 k-mesh, bands at 3 k-points): 51 s on 16 vCPUs (Intel Xeon).", "r²SCAN+rVV10 single point with independent-particle optics (28 atoms, 54 k-points, 168 bands, k·p interpolation between the k-points): 67 s on 4 vCPUs (AMD EPYC).", "r²SCAN+rVV10 single point with independent-particle optics (28 atoms, 54 k-points, 1 k-point for the optics, 57 empty bands): 35 s on 4 vCPUs (AMD EPYC).", "Together these used 20 vCPU-minutes."]}}